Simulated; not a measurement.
{"formula": "Nd11Ni4In9", "space_group": "Cmmm", "property": "electric field gradients and quadrupole couplings", "method": {"name": "r²SCAN", "program": "our DFT code", "known_error": "In our tests on 74 crystals, 83 quadrupole couplings of various elements lay typically 10% from the measured ones, and within 25% four times in five, though small ones can be far off."}, "notes": ["The gradients are for atoms at rest. Vzz is the tensor's principal value of largest size. A coupling is the size of eQVzz/h, for the isotope's tabulated quadrupole moment Q (Stone, IAEA, INDC(NDS)-0833, 2021). A site's number counts its element's sites in the structure's order.", "Spin–orbit coupling is left out, which can move the gradients at and beside In. In our tests it moved some heavy elements' by next to nothing, and Bi's in Bi₂Se₃ by over half.", "The gradient at Ni is less sure than the known error says. In our repeats of gradients over 0.3 × 10²¹ V/m² that passed our other checks, our DFT code's and VASP's sizes differed by over a quarter at 17 of 48 sites of Ni and 12 of 44 of Ir, against 4% of all others.", "In our tests on five metals of lanthanides with 4f in the core, each relaxed in both codes, our DFT code's and VASP's gradients at atoms other than the lanthanide and Pt differed by up to a quarter, and small ones and their asymmetries by more.", "Any hyperfine field from the 4f moments of Nd is left out.", "The remaining notes are on the crystal's structure and ground state.", "Nd is calculated as trivalent, with its 4f electrons held in the core, so their moment and levels are left out. Its PAW file is pslibrary's, regenerated with an added f projector that was set by agreement with VASP."], "caution": "Some of these results are doubtful; see the notes after them.", "structure": {"cell": {"a": 14.802, "b": 22.176, "c": 3.762}, "sites": [["Nd", "2a", 0, 0, 0], ["Nd", "4g", 0.3133, 0, 0], ["Nd", "4i", 0, 0.1622, 0], ["Nd", "4i", 0, 0.3748, 0], ["Nd", "8p", 0.2475, 0.1692, 0], ["Ni", "8q", 0.1534, 0.3984, 0.5], ["In", "2c", 0.5, 0, 0.5], ["In", "8q", 0.102, 0.2655, 0.5], ["In", "8q", 0.1511, 0.0694, 0.5]], "relaxed_in": "r²SCAN", "starting_structure": "a calculated one from the Materials Project"}, "values": {"sites": {"Nd1": {"Vzz_1e21_V_per_m2": null}, "Nd2": {"Vzz_1e21_V_per_m2": null}, "Nd3": {"Vzz_1e21_V_per_m2": null}, "Nd4": {"Vzz_1e21_V_per_m2": null}, "Nd5": {"Vzz_1e21_V_per_m2": null}, "Ni": {"Vzz_1e21_V_per_m2": 6.99, "asymmetry": 0.57, "isotope": "61Ni", "quadrupole_coupling_size_MHz": 27.4, "highest_NQR_line_MHz": 14.4}, "In1": {"Vzz_1e21_V_per_m2": 6.02, "asymmetry": 0.03, "Vzz_axis": "along c", "isotope": "115In", "quadrupole_coupling_size_MHz": 112, "highest_NQR_line_MHz": 18.7}, "In2": {"Vzz_1e21_V_per_m2": 7.19, "asymmetry": 0.66, "Vzz_axis": "along c", "isotope": "115In", "quadrupole_coupling_size_MHz": 134, "highest_NQR_line_MHz": 21.5}, "In3": {"Vzz_1e21_V_per_m2": -6.65, "asymmetry": 0.96, "Vzz_axis": "towards a neighbouring Ni", "isotope": "115In", "quadrupole_coupling_size_MHz": 124, "highest_NQR_line_MHz": 19.1}}}, "ground_state": {"method": "r²SCAN", "program": "our DFT code", "energy_above_hull_meV_per_atom": 0, "magnetic_order_without_4f_moments": "none"}, "notes_on_the_results": {"notes": ["In 10²¹ V/m², Vzz comes out as +12.1 (asymmetry 0.44) at Nd1, +3.89 (asymmetry 0.82) at Nd2, +4.36 (asymmetry 0.80) at Nd3, +4.29 (asymmetry 0.75) at Nd4 and −4.47 (asymmetry 0.44) at Nd5. That isn't given as a value, since the 4f electrons are frozen as a round shell, which leaves out their own gradient.", "By Löwdin's projections, In1's p orbital along the axis of Vzz holds 0.72 electrons, and the two across it 0.88 each on average; In2's p orbital along the axis of Vzz holds 0.71 electrons, and the two across it 0.81 each on average; In3's p orbital along the axis of Vzz holds 0.84 electrons, and the two across it 0.74 each on average. These counts move charge from anions to cations, so they compare only between sites with like neighbours, and to about 0.03 electron. In our tests an imbalance of under 0.2 electron followed the gradient poorly.", "At Ni, a coarser mesh of k-points may change the gradient by up to a quarter, or by 0.04 × 10²¹ V/m² where it is small.", "Where the asymmetry is near 1, Vzz's sign and axis say little."]}, "run_times": {"this_property": ["Our DFT code, r²SCAN single point with electric field gradients, 2 runs (24 atoms): 35 s (168 k-points) and 60 s (288 k-points) on 16 vCPUs.", "Our DFT code, r²SCAN single point (24 atoms, 168 k-points): 52 s on 16 vCPUs (AMD EPYC).", "Together these used 39 vCPU-minutes."]}}